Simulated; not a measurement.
{"formula": "ZnPt3O6", "space_group": "Cmmm", "property": "point defect", "of": {"defect": "Pt vacancy", "site": ["Pt", "2b", 0.5, 0, 0]}, "method": {"name": "HSE06 supercell at one k-point, with the atoms held where r²SCAN left them after a search in PBEsol, and corrected for its size", "program": "VASP 6.6.1, with our DFT code for the band gap and the permittivities, and pydefect 0.10.1 for the correction", "known_error": "This sort of defect wasn't checked systematically, but donors' levels deeper than 0.1 eV were 0.3 eV from measured ones on average, and anion vacancies' 0.5 eV."}, "notes": ["This method can miss carriers that trap themselves on low-spin Co in its oxides, so it may miss one on Pt here, and a shallow level may in truth be deep.", "A shallow level's depth isn't the hybrid's own, since the model takes its mass and permittivity from the study in r²SCAN.", "The remaining notes are on the crystal's structure and ground state.", "The gap of an oxide of Zn, Cd, In or tetravalent Sn in r²SCAN is often half the real one."], "caution": "Some of these results are doubtful; see the notes after them.", "structure": {"cell": {"a": 7.112, "b": 9.937, "c": 3.173}, "sites": [["Zn", "2a", 0, 0, 0], ["Pt", "2b", 0.5, 0, 0], ["Pt", "4f", 0.25, 0.25, 0.5], ["O", "4j", 0, 0.1493, 0.5], ["O", "8p", 0.211, 0.3722, 0]], "relaxed_in": "r²SCAN", "starting_structure": "a calculated one from the Materials Project"}, "values": {"host_band_gap_eV": 1.23, "stable_charges": [0, -1, -2], "further_charges_may_be_stable": true, "transition_levels": [{"charges": "0/-1", "above_valence_band_eV": 0.05, "below_conduction_band_eV": 1.18, "kind": "shallow acceptor"}, {"charges": "-1/-2", "above_valence_band_eV": 0.19, "below_conduction_band_eV": 1.04, "kind": "shallow acceptor"}]}, "ground_state": {"method": "r²SCAN", "program": "our DFT code", "energy_above_hull_meV_per_atom": 0, "magnetic_order": "none"}, "notes_on_the_results": {"notes": ["Charges from +2 to −2 were calculated, in a supercell of 80 atoms whose images lie 9.5 Å apart. There, at one mean-value k-point, away from Γ, VASP relaxed 17 defect structures with PBEsol, and then, with r²SCAN, the best at each charge that the defect held. A relaxation stops, often at its first step in the second functional, once it is predicted to gain under 4 meV more in the first or 8 meV in the second, and that gain is counted. One that runs out of steps may have up to 50 meV left. The size correction (after Kumagai and Oba) uses a static permittivity of 13.4 to 19.5 by axis. Of two sites it is on the one that is lowest at a charge of 0, by 1.71 eV in PBEsol. Its other charges were started only there, and on another site its levels may differ.", "VASP then ran HSE06 on two of the defect's structures and on the perfect cell, with the atoms held. Those are the states that were stable in r²SCAN or might become so, and the hybrid hasn't tested any other charge. The valence-band top is the perfect cell's highest level, moved by r²SCAN's step from its k-point to the true top, and the gap of 1.2 eV is HSE06's by our DFT code. These values leave out spin–orbit coupling, which narrows the ground state's gap by 0.07 eV.", "As the Fermi level rises through the gap, the defect's charge goes from 0 to −1, then −2. (0/−1) is shallow: no deeper state of its hole was found, and a hydrogen-like model with a calculated band mass of 0.8 free-electron masses binds it by roughly 0.046 eV. (−1/−2) is shallow: no deeper state of its hole was found, and a hydrogen-like model with a calculated band mass of 0.8 free-electron masses binds it by roughly 0.19 eV. No positive state was found to be stable in the gap.", "Counting from the valence-band top, the study from r²SCAN's energies, in the same gap, has (0/−1) shallow, about 0.046 eV from the valence-band top by a hydrogen-like model; (−1/−2) shallow, about 0.19 eV from the valence-band top by a hydrogen-like model.", "At a charge of −2, its 4 nearest O (at first 1.97 Å away) move by under 0.05 Å on average.", "The study in r²SCAN has these doubts, which the hybrid hasn't tested. Two or more of the vacancy's holes can bond the anions around it in many ways, and the search began from few of those. In our tests on cations' vacancies a wider one lowered some states by over 1 eV, and changed the stable charges of 25 of 38, mostly by adding a positive one low in the gap. So at the charges that hold that many holes the energy may be too high, and a stable charge or a level may be missing or wrong."]}, "run_times": {"this_property": ["Our DFT code, r²SCAN single point (10 atoms, 105 k-points): 8 s on 4 vCPUs (AMD EPYC).", "Our DFT code, HSE06 single point with band energies (10 atoms, 150 k-points, bands at 4 k-points): 80 s on 16 vCPUs (AMD EPYC).", "Our DFT code, r²SCAN single point with band energies (10 atoms, 150 k-points, bands at 4 k-points): 10 s on 4 vCPUs (AMD EPYC).", "Our DFT code, r²SCAN DFPT Γ-point phonons, permittivity and Born charges with their ground state (10 atoms, 336 k-points, 1,344-point k-mesh for the density and further k-points of its own for the field's response): 2.2 min on 16 vCPUs (AMD EPYC).", "pydefect, finite-size charge corrections, 19 runs: 2 to 3 s each on 4 vCPUs, summing to 46 s.", "Its runs, timed or not, include those on the perfect crystal, and the semilocal search for the defect's structures."]}}